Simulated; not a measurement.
{"formula": "CaMnTeO6", "space_group": "P312", "property": "band gap", "method": {"name": "HSE06, without phonons or spin–orbit coupling, but for the values that name the coupling", "program": "dft", "known_error": "In our tests on 44 magnetic insulators of 3d metals, HSE06 missed the measured gap, mostly an edge of absorption, by 0.7 eV on average, and was usually too wide."}, "notes": ["Whether the gap is direct is judged in the zone of the magnetic cell, which is 4 times as large as the crystal's primitive cell and folds its bands.", "Excitations within a partly filled d shell can absorb light far below this gap.", "That is with the moments along c, and is only an estimate, since a magnet's band edges may be other states in the two methods.", "The remaining notes are on the crystal's structure and ground state.", "r²SCAN+U can choose the wrong magnetic order, or give one to a crystal that really has none."], "values": {"band_gap_eV": 4.23, "gap_type": "indirect", "least_direct_gap_eV": 4.36, "band_gap_with_spin_orbit_eV": 4.23, "sizes_of_the_largest_moments_within_atomic_spheres_μB": {"Mn": 2.63}}, "structure": {"cell": {"a": 5.051, "c": 5.057}, "sites": [["Ca", "1a", 0, 0, 0], ["Mn", "1d", "1/3", "2/3", 0.5], ["Te", "1f", "2/3", "1/3", 0.5], ["O", "6l", 0.0031, 0.3732, 0.7099]], "relaxed_in": "r²SCAN+U (U = 1.7 eV on Mn)", "starting_structure": "a calculated one, made by putting other elements into a structure from the Materials Project or the Crystallography Open Database and relaxing it with the learned potential PET-OMat"}, "ground_state": {"method": "r²SCAN+U", "program": "dft", "energy_above_hull_meV_per_atom": 0, "band_gap_eV": 2.98, "band_gap_with_spin_orbit_eV": 2.98, "magnetic_order": "antiferromagnetic"}, "notes_on_the_results": {"notes": ["Spin–orbit coupling doesn't change the gap in r²SCAN+U on this structure, and so is taken not to change HSE06's."]}, "run_times": {"this_property": ["HSE06 single point with band energies (36 atoms, 16 k-points, bands at 3 k-points, spin-polarised): 84 s on 16 vCPUs (AMD EPYC 9R45)."]}}